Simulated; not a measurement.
{"film": "Ru", "face": "Ru(0001)", "precursor": "Ru(acac)2(CO)2", "co_reactants": ["O3", "H2"], "abbreviations": {"Hacac": "acetylacetone (enol), C5H8O2", "acac": "acetylacetonate, C5H7O2"}, "about": "A calculated cycle of thermal atomic layer deposition (ALD), in growth on one face of the film itself, so it says nothing of nucleation on another material. Its values are calculated, and use a measurement only where they say so. The precursor and the process may never have been tried, and volatility wasn't calculated. * marks an adsorbed species, (g) a gas and (s) a solid. Formulas show which atoms are joined, and no multiple bonds.", "caveat": "In rev-vdW-DF2's tests of this slab with Cl, CO and an adatom, a finer k-mesh than the energies' moved an energy of adsorption by up to 0.01 eV (0.5%), a wider cell (where the site was the same) by 0.01 eV (0.6%), and more held layers by 0.07 eV (3.3%), where the percentages are of those energies' mean size.", "series": ["Thermal ALD on Ru(0001) with O3 and then H2, in which the metal's precursor changes", "Thermal ALD on Ru(0001) from Ru(acac)2(CO)2, in which the co-reactant changes", "Thermal ALD from Ru(acac)2(CO)2 and O3 and then H2, in which the film or its face changes"], "conditions": "Ru(acac)2(CO)2 at 10 Pa for 2 s, then O3 at 100 Pa for 10 s, then H2 at 100 Pa for 10 s, each followed by 5 s in vacuum.", "method": {"slab": "The slab was cut from the crystal at rev-vdW-DF2's lattice (a = 2.711, c = 4.276 Å), and is 6.4 Å thick, with its lowest 50% of atoms held.", "dft": "Plane-wave PAW DFT in our DFT code. Each adsorbed fragment and each step was calculated alone on a slab about 11 to 14 Å wide. Learned potentials proposed poses and paths, and rev-vdW-DF2 gave the structures and the adsorbates' harmonic vibrations. r²SCAN+rVV10, optB88-vdW and RPBE are single points on those. optB88-vdW is close kin to rev-vdW-DF2, so their agreement shows little. RPBE has no dispersion, and can leave a molecule unbound on those structures, which acts as a false barrier to its landing, so its kinetics means little for bulky precursors.", "network": "The steps were listed by rule: the loss of each ligand, the scissions of small fragments, chosen transfers of H and of ligands, and the ways to volatile products. A step outside that list may be faster. A metal complex or silane that any of our cycles doses is taken only in the pose in which it lands, even where a step makes it on the face. Some have a form that is lower by 0.2 to about 2 eV, so such a step can be far too slow. A larger ligand breaks down only by the one or two routes that a rough search with the learned potential PET-MAD found easiest, and takes H in one order. That choice matters: for one Ru precursor, adding other cycles' carbon fragments cut the growth 7 to 600 times, and the precursor's own deposition thousands of times.", "rates": "Harmonic transition-state theory, on the adsorbates' own modes less a saddle's lowest, with those under 50 cm⁻¹ raised to that, and ideal gases with their full entropy. There's no tunnelling, and equivalent paths count once. Diffusion and a molecule's landing in its adsorbed state are assumed to have no barrier. An atom joins or leaves a solid, with no barrier, as a bare adatom. On a flat face a lone one usually lies well above the solid, so the last ligand may leave more easily at a real step or island. A metal atom can also do so with one of the face's O, as at a kink, and in a further run with one halogen. Either can give etching, which may or may not be real. Where DFT's layers of a compound film's own elements, or of Al or Zn, gather into islands, atoms also pass straight between those and the solids, which can speed etching as well as growth, though a step's values are a lone adatom's. Other atoms first have to leave theirs.", "simulation": "Our own mean-field rate equations, with 15 sites a nm² and nothing fitted to measurements, ran from the clean face for up to 100 cycles. Residues can go on building up for thousands, so even a growth that isn't marked as still changing may later fall, or stop. By-products never return, one with a metal, Si or B but no C or H leaves no faster than its vapour pressure in that functional allows (where it isn't also a reactant, and the calculated solids and 100 Pa of O2 can make it up; RPBE's is often many powers of ten above the others', and can give false etching), and the face keeps its structure. In a cycle, residues stay on top and block the face, and a solid that their chemical potentials favour is only noted. The precursor was also run by itself, on the steps that all its cycles on this face share, and once more with its metal's carbides, nitrides, oxides and phosphides free to grow and one atomic layer of the film within reach. Any carbon of its own can also become graphite, with no barrier, in a third such run, and in no other. In those three its own O, and its N except on a nitride, are crowded as its other fragments are. No other solid has a surface of its own, so the model can miss the growth of an oxide that ends a real window. The cycles ended sooner only where they repeated exactly, or were very slow to integrate. Any others are marked as still changing if their deposit varied by over 5% plus 0.005 atoms a nm² in the last 30, unless they swing. A swing's mean can depend on the time steps. Bare foreign adatoms that are under 1e-20 a site name no solid, unless the face also holds islands of them, or bare carbon chains.", "crowding": "A fragment's binding weakens as in DFT's layers of it, or of one with the same two or more atoms other than H, and steeply beyond the densest, which a small cell can make too sharp for a large ligand. Any other, and NH3, is raised by the layer's spreading pressure times its van der Waals footprint, and if it's volatile by at most its binding. Any attraction in DFT's layers is left out, unless single atoms gather into islands. A gas with a calculated vapour pressure counts as volatile above 1e-4 Pa, a sharp switch that can itself start or stop the growth. Only this cycle's own layers lend their curves, so another cycle on this face may crowd the same fragment differently. A molecule that may lie on top of the layer takes almost no room, so one that evaporates slowly can pile up past a layer. A metal complex's saddle is raised as its reactants are, and any other by the mean of its two sides. There are no hydrogen bonds between unlike species, so NH3 and H2O are hindered too much. In 5678 of our rev-vdW-DF2 calculations of a fragment or a saddle in a layer of another, made after this rule was chosen, the mean rise was 0.52 eV, and 0.80 eV by this rule, whose mean error was 0.50 eV (77% of the rises' mean size). 40% of those layers were of O, CO, Cl or F, and 75% on pure metals. A full layer can jam, since a step's products need their whole size in it, which can give a false lack of growth. Growth can be very sensitive to those sizes: making one residue 7% smaller cut one cycle's a hundredfold, and giving fragments that differ only in H their own sizes, in place of one, moved some onsets by over 200 K, in several functionals alike. The model also assumes that H crowds only H, that bare metal atoms crowd only each other, that a co-reactant's own O, N, halogen, Si, B, Al or Zn species crowd only each other (but for O beside a halide or oxide precursor), and that all the rest crowd each other. In DFT's layers those groups do crowd each other. The assumption stands in for a real layer's defects and for reactions on top of it, so the groups' amounts can add up to more than a real face holds. One further run has a single group. Where a layer was calculated in two cells, and its lone fragment binds more strongly in the wider one than in the narrower, that gain is left out, as is any smaller repulsion."}, "checks_against_measurements": ["This model missed our pass mark against published processes (70% of each outcome right, and temperatures within 50 K, better than guessing their median and 75% in order). So did an earlier version, whose cases guided its changes. It ran at its own doses, on flat faces, and is fitted to no case, but wasn't built blind to any. Growth counted, self-limited or not, at any temperature that the paper tried, unless one foreign solid stayed favoured. The figures are rev-vdW-DF2's. Its new cases are too few for a pass. Of 6 processes that grew the metal, it grew it in 3, but all of those are just old cases with one more dose. In 6 that grew an oxide or a nitride, it grew no metal, but nothing else either. For 7 precursors, its temperatures of decomposition were a mean 219 K from the published ones (42% of the absolute temperature; +162 K with its sign), or 120 K (23%; +40 K) if their carbon can become graphite, against 85 K for guessing their median. Many of the published ones are only upper bounds, and one is disputed. On the old cases, which are no test of the changes, it grew the metal in 19 of the 24 that did (RPBE in 4, and rev-vdW-DF2 in 2 if every adsorbate crowds every other), and wrongly in 3 of the 11 that didn't. It was off by 78 K (16%; +58 K) in 18 lowest reported temperatures of growth, against 47 K for guessing, and by 267 K (50%; +255 K) in 8 of decomposition, or 126 K (24%; +37 K) with graphite, against 86 K. Temperatures outside 50 to 650 °C count as those ends, and without graphite 9 of the 15 precursors didn't decompose below 650 °C. Most of the processes that grew the metal burn the ligands of Ru, Rh or Ir, and none confirms the model's growth from a chloride, or of a silicide or an aluminide.", "Against the tabulated enthalpies of 26 whole reactions of 12 precursors (halides, carbonyls and RuO₄), for each molecule of precursor, the mean absolute error was 1.57 eV (47% of the mean size) in rev-vdW-DF2, 1.59 (47%) in r²SCAN+rVV10, 1.94 (57%) in optB88-vdW and 1.76 (52%) in RPBE. Every one was too far uphill in every method, so the methods' spread doesn't show this error. VASP repeated three of them in all but RPBE, and was a further 0.05 to 0.36 eV uphill (2% to 13% of the error). In rev-vdW-DF2, 93 differences between them of over 0.3 eV (5.1 on average) were 15% off, and 95% had the right sign. So rev-vdW-DF2 missed our pass mark (0.5 eV and 15%). For 3 that burn two precursors' ligands, the mean absolute error was 5.53 eV (8.9% of the mean size) in rev-vdW-DF2, 4.46 (7.1%) in r²SCAN+rVV10, 5.67 (9.1%) in optB88-vdW and 4.88 (7.8%) in RPBE. So rev-vdW-DF2 missed our pass mark (the same).", "Against 15 barriers of small molecules on Ru, Rh, Ir and NiAl, derived from measurements (three are those of functionals that match molecular beams, one of them RPBE), the mean absolute error was 0.41 eV (46% of the mean size) in rev-vdW-DF2, 0.50 (55%) in r²SCAN+rVV10, 0.35 (39%) in optB88-vdW and 0.16 (18%) in RPBE. On average rev-vdW-DF2 put the 7 from the gas 0.56 eV (77%) too low, the 5 splittings on the surface 0.29 eV (31%) too low and the 3 recombinations 0.28 eV (22%) too high. In rev-vdW-DF2, 29 differences between them of over 0.2 eV (0.87 on average) were 58% off, and 86% had the right sign. So rev-vdW-DF2 missed our pass mark (0.2 eV and 25%, with differences under 50% off and 85% right in sign). RPBE met it. Trends between faces are barely tested. No measured case had a halogen, a precursor or a large ligand, or was on Mo or a silicide.", "Against 9 binding energies of H, O and small molecules on Ru, Rh and Ir, derived from measurements, the mean absolute error was 0.33 eV (29% of the mean size) in rev-vdW-DF2, 0.49 (43%) in r²SCAN+rVV10, 0.33 (29%) in optB88-vdW and 0.29 (25%) in RPBE. In rev-vdW-DF2, all of them were too strong. RPBE's error is mostly that of NH₃ and two alkanes, which it binds too weakly or not at all. In rev-vdW-DF2, 7 differences between them of over 0.2 eV (0.61 on average) were 25% off, and 100% had the right sign. So rev-vdW-DF2 missed our pass mark (0.2 eV and 25%, with differences under 50% off and 85% right in sign). Trends between faces are barely tested. No measured case had a halogen, a precursor or a large ligand, or was on Mo or a compound."], "this_network": {"fragments": 73, "steps": {"with a saddle": 131, "with no saddle on their lowest proposed path": 4, "with an estimated top": 4, "dropped, since a fragment of theirs falls apart by itself": 1}, "layers": 11}, "how_steps_are_given": "Each functional's list is the reaction energy and the barrier (electronic, in eV), and log10 of the rate constant per second at 200, 300 and 400 °C. All are for the bare face, and count from reactants that lie apart, so crowding changes them. A rate is the constant times each reactant's coverage, and a landing's is for one site at its dose's pressure. The bonds and the prefactor are rev-vdW-DF2's, and the prefactor goes with the electronic barrier at 300 °C. The lists of fastest steps rank only scissions, chosen transfers and desorption, and not additions or most other reverse steps, which may be faster.", "cycle": {"simulation": "rev-vdW-DF2's at 250 °C", "outcome": "self-limited growth", "its last cycle's balance for each Ru atom, to two figures, without traces but with side reactions, which an endless supply of gas can make huge": "Ru(acac)2(CO)2(g) + 8.7e+06 O3(g) → Ru(s) + 7.3 CO2(g) + 4.7 CO(g) + 0.72 H2(g) + 1.3e+07 O2(g) + 6.3 H2O(g)", "route": "One closed route along that cycle's net flows, for one unit of Ru. Others run beside it, so its net reaction needn't be the balance. On balance this route takes up no H2.", "net": {"reaction": "Ru(acac)2(CO)2(g) + 25 O3(g) → Ru(s) + 12 CO2(g) + 25 O2(g) + 7 H2O(g)", "electronic energy, and free energy at 200, 300 and 400 °C with each gas at 1 bar, in eV": {"rev-vdW-DF2": [-84.06, -96.02, -98.58, -101.07], "r²SCAN+rVV10": [-95.53, -107.49, -110.04, -112.54], "optB88-vdW": [-85.04, -97.01, -99.56, -102.05], "RPBE": [-88.26, -100.22, -102.77, -105.27]}, "agreement": "The functionals agree on the sign at 300 °C, where they differ by up to 11.46 eV, or 11% of its mean size.", "by_other_methods": {"about": "Enthalpy at 298 K, partly from measurement. The gases and the solid's free atoms are in each method, in Gaussians, with rev-vdW-DF2's vibrations. The atoms condense by their elements' measured enthalpies of sublimation (CRC Handbook, 2000), and a compound forms from its elements in rev-vdW-DF2. It has no spin–orbit coupling, whose lowering of a heavy atom would put deposition further downhill. No rate or simulation uses it. Against the tabulated enthalpies of 12 reductions of gaseous halides and oxides by H₂, the mean absolute error was 0.46 eV (20% of the mean size) in ωB97M-V, 0.55 (23%) in ωB97M(2) and 0.35 (15%) in CCSD(T). So ωB97M-V missed our pass mark (0.5 eV and 15%). On the 26 reactions by which the slabs' methods were checked, the mean absolute error was 0.72 eV (21% of the mean size) in ωB97M-V, 0.85 (25%) in ωB97M(2) and 0.32 (9.4%) in CCSD(T). On the 3 that burn ligands, the mean absolute error was 1.68 eV (2.7% of the mean size) in ωB97M-V, 1.68 (2.7%) in ωB97M(2) and 0.32 (2.1%) in CCSD(T) (on the 1 that gave a value). No scored case had Rh or Ir.", "enthalpy_at_25_°C_eV": {"CCSD(T)": -93.89, "ωB97M-V": -101.43, "ωB97M(2)": -100.12}}}, "doses": [{"dose": "Ru(acac)2(CO)2", "sum": "Ru(acac)2(CO)2(g) → Ru(s) + 4 CCO* + 13/2 H2(g) + CHC* + 2 CO*", "steps": [{"step": "Ru(acac)2(CO)2(g) → Ru(acac)2(CO)2*", "rev-vdW-DF2": [-2.88, 0.0, 3.6, 3.6, 3.6], "r²SCAN+rVV10": [-3.7, 0.0, 3.6, 3.6, 3.6], "optB88-vdW": [-2.76, 0.0, 3.6, 3.6, 3.6], "RPBE": [0.52, 0.52, -9.6, -8.7, -8.1]}, {"step": "Ru(acac)2(CO)2* → Ru(CH3C(O)CHC(CH2)O)(acac)(CO)2* + H*", "rev-vdW-DF2": [-1.63, 0.04, 13.0, 13.1, 13.1], "r²SCAN+rVV10": [-1.8, 0.05, 13.0, 13.1, 13.1], "optB88-vdW": [-1.52, 0.07, 13.0, 13.0, 13.0], "RPBE": [-0.78, 0.06, 13.0, 13.0, 13.1], "bonds_at_the_saddle": "C–H 1.41 Å", "log10_prefactor": 13.4}, {"step": "Ru(CH3C(O)CHC(CH2)O)(acac)(CO)2* → Ru(acac)(CO)2* + CH3C(O)CHC(CH2)O*", "note": "Its lowest proposed path had no saddle. Any further barrier is the height of a pose on that path over the lowest one.", "rev-vdW-DF2": [-0.63, 0.51, 7.4, 8.4, 9.0], "r²SCAN+rVV10": [-0.58, 0.58, 6.7, 7.7, 8.5], "optB88-vdW": [-0.45, 0.52, 7.3, 8.3, 8.9], "RPBE": [-0.52, 0.57, 6.7, 7.8, 8.5], "log10_prefactor": 12.8}, {"step": "Ru(acac)(CO)2* → Ru(acac)(CO)* + CO*", "rev-vdW-DF2": [0.14, 0.37, 10.6, 11.3, 11.9], "r²SCAN+rVV10": [0.18, 0.37, 10.5, 11.3, 11.8], "optB88-vdW": [-0.04, 0.27, 11.5, 12.1, 12.5], "RPBE": [-0.89, 0.07, 13.0, 13.1, 13.1], "bonds_at_the_saddle": "Ru–C 2.89 Å", "log10_prefactor": 14.5}, {"step": "Ru(acac)(CO)* → Ru(acac)* + CO*", "rev-vdW-DF2": [0.16, 0.18, 10.5, 10.7, 10.9], "r²SCAN+rVV10": [0.18, 0.18, 11.6, 11.6, 11.6], "optB88-vdW": [0.14, 0.27, 9.5, 9.9, 10.2], "RPBE": [0.0, 0.83, 3.6, 5.0, 6.0], "bonds_at_the_saddle": "Ru–C 2.34 Å", "log10_prefactor": 12.3}, {"step": "Ru(acac)* → Ru(CH3C(O)CHC(CH2)O)* + H*", "rev-vdW-DF2": [-0.72, 0.23, 10.7, 10.9, 11.0], "r²SCAN+rVV10": [-0.91, 0.08, 12.4, 12.2, 12.1], "optB88-vdW": [-0.56, 0.43, 8.6, 9.2, 9.5], "RPBE": [0.11, 1.06, 1.9, 3.6, 4.8], "bonds_at_the_saddle": "C–H 1.39 Å", "log10_prefactor": 12.9}, {"step": "Ru(CH3C(O)CHC(CH2)O)* → Ru* + CH3C(O)CHC(CH2)O*", "rev-vdW-DF2": [-0.05, 0.51, 7.1, 8.0, 8.7], "r²SCAN+rVV10": [-0.1, 0.51, 7.1, 8.0, 8.7], "optB88-vdW": [0.04, 0.51, 7.1, 8.0, 8.7], "RPBE": [0.18, 0.55, 6.7, 7.7, 8.4], "bonds_at_the_saddle": "Ru–O 2.33 Å", "log10_prefactor": 12.5}, {"step": "CH3C(O)CHC(CH2)O* → CH2C(O)CHC(CH2)O* + H*", "times": "2", "rev-vdW-DF2": [-0.6, 0.17, 11.9, 12.1, 12.2], "r²SCAN+rVV10": [-0.65, 0.18, 11.8, 12.0, 12.1], "optB88-vdW": [-0.53, 0.25, 11.0, 11.3, 11.5], "RPBE": [-0.47, 0.27, 10.9, 11.2, 11.4], "bonds_at_the_saddle": "C–H 1.44 Å", "log10_prefactor": 13.5}, {"step": "CH2C(O)CHC(CH2)O* → CH2C(O)CHC(CH)O* + H*", "times": "2", "rev-vdW-DF2": [0.43, 0.96, 4.6, 6.2, 7.2], "r²SCAN+rVV10": [0.42, 0.98, 4.4, 6.0, 7.1], "optB88-vdW": [0.56, 1.09, 3.3, 5.0, 6.3], "RPBE": [0.59, 1.13, 2.9, 4.7, 6.0], "bonds_at_the_saddle": "C–H 1.65 Å", "log10_prefactor": 14.6}, {"step": "CH2C(O)CHC(CH)O* → CH2C(O)CHC(C)O* + H*", "times": "2", "rev-vdW-DF2": [-0.2, 0.45, 9.4, 10.1, 10.6], "r²SCAN+rVV10": [-0.29, 0.41, 9.9, 10.5, 10.9], "optB88-vdW": [-0.16, 0.5, 8.9, 9.7, 10.2], "RPBE": [-0.2, 0.45, 9.4, 10.1, 10.5], "bonds_at_the_saddle": "C–H 1.62 Å", "log10_prefactor": 14.0}, {"step": "CH2C(O)CHC(C)O* → CH2C(CH)O* + CCO*", "times": "2", "rev-vdW-DF2": [0.13, 0.92, 5.1, 6.7, 7.9], "r²SCAN+rVV10": [0.21, 1.06, 3.6, 5.5, 6.9], "optB88-vdW": [0.12, 0.91, 5.2, 6.8, 8.0], "RPBE": [-0.25, 0.66, 7.9, 9.1, 9.9], "bonds_at_the_saddle": "C–C 1.93 Å", "log10_prefactor": 14.9}, {"step": "CH2C(CH)O* → CH2C(C)O* + H*", "times": "2", "rev-vdW-DF2": [-0.27, 0.37, 10.2, 10.7, 11.1], "r²SCAN+rVV10": [-0.33, 0.36, 10.3, 10.8, 11.2], "optB88-vdW": [-0.23, 0.41, 9.7, 10.3, 10.8], "RPBE": [-0.22, 0.41, 9.7, 10.3, 10.8], "bonds_at_the_saddle": "C–H 1.61 Å", "log10_prefactor": 14.0}, {"step": "CH2C(C)O* → CCO* + CH2*", "times": "2", "rev-vdW-DF2": [-0.27, 0.54, 8.8, 9.7, 10.3], "r²SCAN+rVV10": [-0.24, 0.63, 7.9, 9.0, 9.7], "optB88-vdW": [-0.24, 0.61, 8.1, 9.1, 9.8], "RPBE": [-0.49, 0.41, 10.3, 10.9, 11.3], "bonds_at_the_saddle": "C–C 1.91 Å", "log10_prefactor": 14.5}, {"step": "CH2* → CH* + H*", "times": "2", "rev-vdW-DF2": [-0.59, 0.07, 12.9, 12.9, 13.0], "r²SCAN+rVV10": [-0.65, 0.06, 13.0, 13.0, 13.0], "optB88-vdW": [-0.57, 0.08, 12.7, 12.8, 12.8], "RPBE": [-0.55, 0.07, 12.8, 12.9, 12.9], "bonds_at_the_saddle": "C–H 1.50 Å", "log10_prefactor": 13.5}, {"step": "2 CH* → C2H2*", "rev-vdW-DF2": [0.42, 1.22, -0.2, 2.1, 3.7], "r²SCAN+rVV10": [0.53, 1.34, -1.6, 1.0, 2.7], "optB88-vdW": [0.45, 1.23, -0.4, 2.0, 3.6], "RPBE": [0.38, 1.17, 0.3, 2.5, 4.1], "bonds_at_the_saddle": "C–C 2.09 Å", "log10_prefactor": 12.8}, {"step": "C2H2* → CHC* + H*", "rev-vdW-DF2": [-0.07, 0.68, 7.3, 8.3, 9.1], "r²SCAN+rVV10": [-0.15, 0.65, 7.6, 8.6, 9.4], "optB88-vdW": [-0.02, 0.73, 6.7, 7.9, 8.8], "RPBE": [-0.01, 0.74, 6.6, 7.8, 8.7], "bonds_at_the_saddle": "C–H 1.59 Å", "log10_prefactor": 14.3}, {"step": "2 H* → H2*, with no saddle by assumption", "times": "13/2", "note": "Many starts of H2* fell apart as they relaxed on the learned potential PET-MAD, so the simulation lets it split and rejoin with no saddle, beside any path that has one. DFT didn't test that.", "reaction_energy_eV": {"rev-vdW-DF2": 0.71, "r²SCAN+rVV10": 0.77, "optB88-vdW": 0.67, "RPBE": 0.66}}, {"step": "H2* → H2(g)", "times": "13/2", "rev-vdW-DF2": [0.52, 0.52, 9.1, 9.9, 10.5], "r²SCAN+rVV10": [0.69, 0.69, 7.3, 8.5, 9.3], "optB88-vdW": [0.44, 0.44, 9.9, 10.6, 11.1], "RPBE": [0.28, 0.28, 11.6, 12.0, 12.3], "log10_prefactor": 14.5}, {"step": "Ru* → Ru(s)", "reaction_energy_eV": {"rev-vdW-DF2": -1.34, "r²SCAN+rVV10": -1.37, "optB88-vdW": -1.26, "RPBE": -1.24}}]}, {"dose": "O3", "sum": "25 O3(g) + 4 CCO* + CHC* + 2 CO* → 12 CO2(g) + 1/2 H2(g) + 25 O2(g) + 7 O*", "steps": [{"step": "O3(g) → O2* + O*", "times": "25", "note": "No minimum was found for O3*, whose pieces stand for it.", "rev-vdW-DF2": [-5.37, 0.0, 5.1, 5.0, 5.0], "r²SCAN+rVV10": [-5.83, 0.0, 5.1, 5.0, 5.0], "optB88-vdW": [-5.46, 0.0, 5.1, 5.0, 5.0], "RPBE": [-4.38, 0.0, 5.1, 5.0, 5.0]}, {"step": "CCO* → CO* + C*", "times": "4", "rev-vdW-DF2": [-0.63, 0.38, 9.0, 9.6, 10.0], "r²SCAN+rVV10": [-0.81, 0.31, 9.7, 10.2, 10.6], "optB88-vdW": [-0.62, 0.43, 8.4, 9.2, 9.7], "RPBE": [-0.59, 0.44, 8.4, 9.1, 9.6], "bonds_at_the_saddle": "C–C 1.76 Å", "log10_prefactor": 13.0}, {"step": "CHC* + O* → CHCO*", "rev-vdW-DF2": [0.84, 2.14, -9.6, -5.6, -2.8], "r²SCAN+rVV10": [0.98, 2.37, -12.0, -7.6, -4.5], "optB88-vdW": [0.85, 2.1, -9.2, -5.3, -2.5], "RPBE": [0.65, 2.05, -8.7, -4.9, -2.2], "bonds_at_the_saddle": "C–O 1.81 Å", "log10_prefactor": 13.2}, {"step": "CHCO* → CO* + CH*", "rev-vdW-DF2": [-0.89, 0.36, 10.0, 10.6, 11.1], "r²SCAN+rVV10": [-0.95, 0.43, 9.3, 10.1, 10.6], "optB88-vdW": [-0.99, 0.34, 10.2, 10.8, 11.3], "RPBE": [-1.11, 0.26, 11.1, 11.5, 11.9], "bonds_at_the_saddle": "C–C 1.74 Å", "log10_prefactor": 13.8}, {"step": "O2* → O2(g)", "times": "25", "rev-vdW-DF2": [1.0, 1.0, 5.8, 7.5, 8.7], "r²SCAN+rVV10": [0.82, 0.82, 7.7, 9.1, 10.1], "optB88-vdW": [1.02, 1.02, 5.5, 7.3, 8.5], "RPBE": [0.36, 0.36, 12.6, 13.1, 13.1], "log10_prefactor": 16.3}, {"step": "CH* → C* + H*", "rev-vdW-DF2": [0.05, 0.84, 5.2, 6.6, 7.6], "r²SCAN+rVV10": [-0.04, 0.82, 5.4, 6.8, 7.8], "optB88-vdW": [0.11, 0.9, 4.6, 6.1, 7.2], "RPBE": [0.12, 0.9, 4.7, 6.2, 7.2], "bonds_at_the_saddle": "C–H 1.62 Å", "log10_prefactor": 14.1}, {"step": "C* + O* → CO*", "times": "5", "rev-vdW-DF2": [0.25, 2.28, -10.4, -6.1, -3.2], "r²SCAN+rVV10": [0.44, 2.51, -12.7, -8.1, -4.8], "optB88-vdW": [0.18, 2.3, -10.6, -6.3, -3.3], "RPBE": [-0.21, 2.21, -9.6, -5.5, -2.6], "bonds_at_the_saddle": "C–O 1.77 Å", "log10_prefactor": 13.9}, {"step": "CO* + O* → CO2*", "times": "12", "rev-vdW-DF2": [1.39, 1.67, -4.9, -1.8, 0.4], "r²SCAN+rVV10": [1.45, 1.85, -6.7, -3.3, -0.9], "optB88-vdW": [1.46, 1.68, -5.0, -1.9, 0.3], "RPBE": [1.5, 1.68, -4.9, -1.8, 0.3], "bonds_at_the_saddle": "O–C 1.69 Å", "log10_prefactor": 12.9}, {"step": "CO2* → CO2(g)", "times": "12", "rev-vdW-DF2": [0.5, 0.5, 10.9, 11.8, 12.4], "r²SCAN+rVV10": [0.74, 0.74, 8.3, 9.7, 10.6], "optB88-vdW": [0.45, 0.45, 11.4, 12.2, 12.8], "RPBE": [-0.37, 0.0, 13.0, 13.1, 13.1], "log10_prefactor": 16.2}, {"step": "2 H* → H2*, with no saddle by assumption", "times": "1/2", "values": "as above"}, {"step": "H2* → H2(g)", "times": "1/2", "values": "as above"}]}, {"dose": "H2", "sum": "7 H2(g) + 7 O* → 7 H2O(g)", "steps": [{"step": "H2(g) → H2*", "times": "7", "rev-vdW-DF2": [-0.52, 0.0, 5.8, 5.7, 5.7], "r²SCAN+rVV10": [-0.69, 0.0, 5.8, 5.7, 5.7], "optB88-vdW": [-0.44, 0.0, 5.8, 5.7, 5.7], "RPBE": [-0.28, 0.0, 5.8, 5.7, 5.7]}, {"step": "H2* → 2 H*, with no saddle by assumption", "times": "7", "note": "Many starts of H2* fell apart as they relaxed on the learned potential PET-MAD, so the simulation lets it split and rejoin with no saddle, beside any path that has one. DFT didn't test that.", "reaction_energy_eV": {"rev-vdW-DF2": -0.71, "r²SCAN+rVV10": -0.77, "optB88-vdW": -0.67, "RPBE": -0.66}}, {"step": "H* + O* → OH*", "times": "14", "rev-vdW-DF2": [0.73, 1.64, -3.7, -0.7, 1.5], "r²SCAN+rVV10": [0.81, 1.77, -5.1, -1.8, 0.5], "optB88-vdW": [0.7, 1.64, -3.7, -0.7, 1.5], "RPBE": [0.67, 1.62, -3.5, -0.5, 1.6], "bonds_at_the_saddle": "O–H 1.33 Å", "log10_prefactor": 13.8}, {"step": "2 OH* → H2O* + O*", "times": "7", "rev-vdW-DF2": [-0.2, 0.33, 9.9, 10.3, 10.6], "r²SCAN+rVV10": [-0.18, 0.43, 8.9, 9.5, 10.0], "optB88-vdW": [-0.21, 0.33, 9.9, 10.4, 10.7], "RPBE": [-0.39, 0.18, 11.5, 11.7, 11.8], "bonds_at_the_saddle": "O–H 1.30 Å, H–O 1.16 Å", "log10_prefactor": 13.3}, {"step": "H2O* → H2O(g)", "times": "7", "rev-vdW-DF2": [0.61, 0.61, 9.0, 9.9, 10.6], "r²SCAN+rVV10": [0.74, 0.74, 7.6, 8.8, 9.6], "optB88-vdW": [0.61, 0.61, 9.0, 10.0, 10.6], "RPBE": [0.17, 0.17, 13.0, 13.1, 13.1], "log10_prefactor": 15.3}]}]}, "competing_reactions": {"fastest_steps_of_each_reactant_and_ligand": {"Ru(acac)2(CO)2*": [{"step": "Ru(acac)2(CO)2* → Ru(CH3C(O)CHC(CH2)O)(acac)(CO)2* + H*", "values": "as above"}, {"step": "Ru(acac)2(CO)2* → Ru(acac)2(CO)* + CO*", "rev-vdW-DF2": [-1.41, 0.1, 11.3, 11.6, 11.8], "r²SCAN+rVV10": [-1.51, 0.24, 9.8, 10.4, 10.8], "optB88-vdW": [-1.33, 0.02, 12.2, 12.3, 12.4], "RPBE": [-0.73, 0.04, 12.0, 12.2, 12.3], "bonds_at_the_saddle": "Ru–C 2.38 Å", "log10_prefactor": 12.5}, {"step": "Ru(acac)2(CO)2* → Ru(acac)(CO)2* + acac*", "note": "Its top is the highest of several saddles.", "rev-vdW-DF2": [-1.73, 0.7, 5.7, 7.0, 8.0], "r²SCAN+rVV10": [-1.67, 0.76, 5.0, 6.5, 7.6], "optB88-vdW": [-1.52, 0.62, 6.5, 7.7, 8.6], "RPBE": [-0.88, 0.78, 4.8, 6.3, 7.4], "bonds_at_the_saddle": "Ru–O 2.09 Å", "log10_prefactor": 13.2}, {"step": "Ru(acac)2(CO)2* → Ru(acac)2(CO)2(g)", "rev-vdW-DF2": [2.88, 2.88, -10.0, -4.5, -0.7], "r²SCAN+rVV10": [3.7, 3.7, -18.8, -11.7, -6.8], "optB88-vdW": [2.76, 2.76, -8.8, -3.5, 0.2], "RPBE": [-0.52, 0.0, 13.0, 13.1, 13.1], "log10_prefactor": 20.8}], "H2*": [{"step": "H2* → 2 H*", "rev-vdW-DF2": [-0.71, 0.04, 13.0, 13.1, 13.1], "r²SCAN+rVV10": [-0.77, 0.02, 13.0, 13.1, 13.1], "optB88-vdW": [-0.67, 0.05, 13.0, 13.1, 13.1], "RPBE": [-0.66, 0.04, 13.0, 13.1, 13.1], "bonds_at_the_saddle": "H–H 1.18 Å", "log10_prefactor": 13.4}, {"step": "H2* → H2(g)", "values": "as above"}], "acac*": [{"step": "acac* → CH3C(O)CHC(CH2)O* + H*", "rev-vdW-DF2": [-0.54, 0.24, 12.0, 12.2, 12.4], "r²SCAN+rVV10": [-0.72, 0.12, 13.0, 13.1, 13.1], "optB88-vdW": [-0.45, 0.34, 11.0, 11.4, 11.7], "RPBE": [-0.41, 0.34, 11.0, 11.4, 11.7], "bonds_at_the_saddle": "C–H 1.43 Å", "log10_prefactor": 14.4}, {"step": "acac* + O* → CH3C(O)CHC(CH2)O* + OH*", "rev-vdW-DF2": [0.19, 1.3, 1.2, 3.3, 4.8], "r²SCAN+rVV10": [0.09, 1.3, 1.2, 3.3, 4.8], "optB88-vdW": [0.24, 1.4, 0.1, 2.4, 4.0], "RPBE": [0.25, 1.36, 0.6, 2.8, 4.4], "bonds_at_the_saddle": "C–H 1.44 Å, H–O 1.39 Å", "log10_prefactor": 14.8}], "CO*": [{"step": "CO* → CO(g)", "rev-vdW-DF2": [2.03, 2.03, -5.3, -1.7, 0.8], "r²SCAN+rVV10": [2.22, 2.22, -7.3, -3.4, -0.6], "optB88-vdW": [1.99, 1.99, -4.8, -1.3, 1.1], "RPBE": [1.65, 1.65, -1.2, 1.7, 3.7], "log10_prefactor": 16.2}, {"step": "CO* → C* + O*", "rev-vdW-DF2": [-0.25, 2.03, -8.7, -5.1, -2.5], "r²SCAN+rVV10": [-0.44, 2.07, -9.1, -5.4, -2.8], "optB88-vdW": [-0.18, 2.13, -9.8, -5.9, -3.2], "RPBE": [0.21, 2.42, -12.9, -8.5, -5.4], "bonds_at_the_saddle": "C–O 1.77 Å", "log10_prefactor": 12.8}]}, "the_precursor_alone": {"about": "One dose and purge of the precursor on the clean face at 400 °C, in rev-vdW-DF2's simulation.", "gases_given_off_less_taken_up_per_nm2": {"H2(g)": 13, "CO(g)": 11, "Ru(acac)2(CO)2(g)": -1.9}, "left_on_each_nm2": {"C2*": 5.2, "C*": 0.55, "CHC*": 0.12, "CH*": 0.067}, "one_of_its_routes": "Ru(acac)2(CO)2(g) → Ru(s) + 6 CO(g) + 7 H2(g) + 3 C2*", "steps": [{"step": "Ru(acac)2(CO)2(g) → Ru(acac)2(CO)2*", "values": "as above"}, {"step": "Ru(acac)2(CO)2* → Ru(CH3C(O)CHC(CH2)O)(acac)(CO)2* + H*", "values": "as above"}, {"step": "Ru(CH3C(O)CHC(CH2)O)(acac)(CO)2* → Ru(acac)(CO)2* + CH3C(O)CHC(CH2)O*", "values": "as above"}, {"step": "Ru(acac)(CO)2* → Ru(acac)(CO)* + CO*", "values": "as above"}, {"step": "Ru(acac)(CO)* → Ru(acac)* + CO*", "values": "as above"}, {"step": "Ru(acac)* → Ru(CH3C(O)CHC(CH2)O)* + H*", "values": "as above"}, {"step": "Ru(CH3C(O)CHC(CH2)O)* → Ru* + CH3C(O)CHC(CH2)O*", "values": "as above"}, {"step": "CH3C(O)CHC(CH2)O* → CH2C(O)CHC(CH2)O* + H*", "times": "2", "values": "as above"}, {"step": "CH2C(O)CHC(CH2)O* → CH2C(O)CHC(CH)O* + H*", "times": "2", "values": "as above"}, {"step": "CH2C(O)CHC(CH)O* → CH2C(O)CHC(C)O* + H*", "times": "2", "values": "as above"}, {"step": "CH2C(O)CHC(C)O* → CH2C(CH)O* + CCO*", "times": "2", "values": "as above"}, {"step": "CH2C(CH)O* → CH2C(C)O* + H*", "times": "2", "values": "as above"}, {"step": "CH2C(C)O* → CCO* + CH2*", "times": "2", "values": "as above"}, {"step": "CCO* → CO* + C*", "times": "4", "values": "as above"}, {"step": "CO* → CO(g)", "times": "6", "values": "as above"}, {"step": "CH2* → CH* + H*", "times": "2", "values": "as above"}, {"step": "Ru* → Ru(s)", "values": "as above"}, {"step": "CH* + C* → CHC*", "times": "3", "rev-vdW-DF2": [0.3, 1.35, -1.4, 1.1, 2.9], "r²SCAN+rVV10": [0.41, 1.48, -2.8, 0.0, 1.9], "optB88-vdW": [0.32, 1.36, -1.5, 1.1, 2.8], "RPBE": [0.26, 1.31, -0.9, 1.5, 3.2], "bonds_at_the_saddle": "C–C 2.12 Å", "log10_prefactor": 13.0}, {"step": "CHC* → C2* + H*", "times": "3", "rev-vdW-DF2": [0.48, 1.31, 0.7, 2.9, 4.5], "r²SCAN+rVV10": [0.42, 1.31, 0.7, 2.9, 4.5], "optB88-vdW": [0.52, 1.35, 0.3, 2.6, 4.2], "RPBE": [0.55, 1.37, 0.0, 2.4, 4.0], "bonds_at_the_saddle": "C–H 1.60 Å", "log10_prefactor": 14.4}, {"step": "C* + H* → CH*", "rev-vdW-DF2": [-0.05, 0.79, 4.9, 6.4, 7.5], "r²SCAN+rVV10": [0.04, 0.86, 4.2, 5.8, 7.0], "optB88-vdW": [-0.11, 0.79, 5.0, 6.4, 7.5], "RPBE": [-0.12, 0.78, 5.1, 6.6, 7.6], "bonds_at_the_saddle": "C–H 1.62 Å", "log10_prefactor": 13.4}, {"step": "2 H* → H2*, with no saddle by assumption", "times": "7", "values": "as above"}, {"step": "H2* → H2(g)", "times": "7", "values": "as above"}]}, "by_thermodynamics": {"about": "Each reactant's most favourable overall reaction by itself or with the film, whatever its rate, among the calculated solids and this network's gases, by rev-vdW-DF2's free energy at 300 °C.", "Ru(acac)2(CO)2": {"reaction": "Ru(acac)2(CO)2(g) → Ru(s) + 11/2 C(s) + 3 CO2(g) + 7/2 CH4(g)", "electronic energy, and free energy at 200, 300 and 400 °C with each gas at 1 bar, in eV": {"rev-vdW-DF2": [-3.04, -6.67, -7.35, -8.02], "r²SCAN+rVV10": [-2.85, -6.47, -7.16, -7.82], "optB88-vdW": [-2.87, -6.49, -7.18, -7.85], "RPBE": [-3.36, -6.99, -7.67, -8.34]}, "agreement": "The functionals agree on the sign at 300 °C, where they differ by up to 0.51 eV, or 7% of its mean size."}, "O3": {"reaction": "3/2 Ru(s) + O3(g) → 3/2 RuO2(s)", "electronic energy, and free energy at 200, 300 and 400 °C with each gas at 1 bar, in eV": {"rev-vdW-DF2": [-6.59, -5.51, -5.3, -5.09], "r²SCAN+rVV10": [-7.4, -6.32, -6.11, -5.9], "optB88-vdW": [-7.05, -5.96, -5.75, -5.54], "RPBE": [-5.23, -4.15, -3.94, -3.73]}, "agreement": "The functionals agree on the sign at 300 °C, where they differ by up to 2.17 eV, or 41% of its mean size."}, "H2": "none"}, "decomposition_in_the_gas": {"method": "Single points in Gaussian bases in our DFT code, on PBE0-D3(BJ) structures, for the single steps that a search with the learned potential OrbMol-v2 found likeliest. Saddles have transition-state theory's rates, and bonds that break without one a ceiling, from rejoining at every collision. The rates are for 10 Pa of the vapour in 100 Pa of N2, and are forward ones alone, so less is lost where the products rejoin. Surfaces, chains and routes of several steps aren't counted, and can be far faster. Against 5 measured rates of silanes' and aluminium alkyls' eliminations at high pressure, the rates were off by a mean factor of 18.1 in ωB97M-V, 19.8 in PBE0-D3(BJ) and 86.0 in r²SCAN-D4. As free-energy barriers, in ωB97M-V, 8 differences between them of over 0.2 eV (0.68 on average) were 29% off, and 100% had the right sign. So ωB97M-V missed our pass mark (tenfold, with differences under 50% off and 85% right in sign). No transition metal's rate was checked, nor the slowing at low pressure. These rates aren't in the simulation.", "Ru(acac)2(CO)2": {"fastest_at_400_°C": "Ru(acac)2(CO)2 → Ru(acac)2(CO) + CO", "log10 of a ceiling on the calculated channels' forward rate per second at 200, 300 and 400 °C": {"ωB97M-V": [0.8, 3.8, 5.8], "PBE0-D3(BJ)": [-1.2, 2.2, 4.5], "r²SCAN-D4": [-3.8, 0.0, 2.6], "ωB97M(2)": [-1.1, 2.2, 4.6], "CCSD(T)": [-0.4, 2.8, 5.1]}}, "O3": {"fastest_at_400_°C": "O3 → O2 + O", "log10 of a ceiling on the calculated channels' forward rate per second at 200, 300 and 400 °C": {"ωB97M-V": [0.5, 1.8, 2.7], "PBE0-D3(BJ)": [0.5, 1.8, 2.7], "r²SCAN-D4": [-1.4, 0.2, 1.4], "ωB97M(2)": [0.3, 1.6, 2.5], "CCSD(T)": [-1.6, 0.1, 1.3]}}, "H2": {"fastest_at_400_°C": "H2 → 2 H", "log10 of a ceiling on the calculated channels' forward rate per second at 200, 300 and 400 °C": {"ωB97M-V": [-39.8, -31.6, -25.8], "PBE0-D3(BJ)": [-38.0, -30.1, -24.5], "r²SCAN-D4": [-39.4, -31.3, -25.6], "ωB97M(2)": [-39.8, -31.6, -25.8], "CCSD(T)": [-40.2, -31.9, -26.1]}}}}, "simulated_growth": {"about": "Simulated every 25 °C. Growth is the metal's atoms a nm² in the last cycle, and counts from 0.15. It's unlimited, as in chemical vapour deposition, if it's over 30 or if a dose of the precursor by itself still deposits over a quarter as much after 200 to 1,900 s of it, on the shared steps, which lack any traps or routes that this cycle's add. That deposit may then still be changing, by tenfold or more. What one reactant deposits otherwise is named at about that share, and etching is a net loss of the metal. Such rates assume an endless supply of gas. Self-limited growth needn't be saturated, since the cycle may clear the residues that stop a reactant by itself. A window is where growth is self-limited, the metal's share of the deposit is within 9 at.% of the film's, the precursor doesn't go on depositing with its residues, and no foreign solid is named. One is named only if it's favoured at the end of every dose (in unlimited growth, of the precursor's), among the elements and the incomplete set of compounds, nearly all binary, that were calculated. The face also has to hold over one atom a nm² of each of its foreign elements, even if only in whole ligands, so a solid may be favoured within a window too. Of several, the one that gains most for each of its atoms is named, though another may be more stable. All four functionals put every checked deposition from a halide, a carbonyl or RuO4 too far uphill, by about half of its enthalpy's mean size, so a lack of growth, or etching, may be false even where they agree.", "doubt": "The precursor's carbon has no sink in the model's main runs, so any that stays shuts the face, and limits the growth by assumption. A lack of deposition by the precursor alone, or a window's upper end, is therefore no sign that it's stable. In the other limit, if its carbon can also become graphite with no barrier, which may be too easy, the precursor alone first goes on depositing at 175 °C in rev-vdW-DF2. Only bare C atoms and chains become graphite, so any other fragments can jam the face, and delay that by over 100 K. Up to 400 °C the film is etched as RuO4 in only some functionals (350 to 400 °C in RPBE), so that may be their error.", "rev-vdW-DF2": {"outcomes": {"50 to 75 °C": "no growth of Ru, with solid RuO2 favoured", "100 to 650 °C": "self-limited growth"}, "°C": [100, 150, 200, 250, 300, 350, 400], "Ru in a cycle": [0.92, 1.6, 1.7, 1.9, 2.0, 2.0, 2.1], "Ru from the precursor alone, with no sink for its carbon": [0, 0, 0, 0, 0, 0, 0], "Ru from the precursor alone, if its residues can form solids, and its carbon graphite, with no barrier": [0, 0.061, 2.5, 49, 460, 2900, 14000], "still_changing_in_the_last_cycle": "100 °C", "earlier_cycles_that_did_grow_where_the_last_doesn't,_if_ten_or_more": {"75 °C": 61}, "C left in broken ligands by its first dose": [12, 14, 18, 14, 12, 12, 11], "at_75_°C_where_the_cycles_give_no_growth": {"left_on_each_nm2": {"O*": 16, "H*": 5.3, "RuO(acac)*": 1.1, "Ru(CH3C(O)CHC(CH2)O)(acac)*": 0.56}}}, "r²SCAN+rVV10": {"outcomes": {"50 to 100 °C": "no growth of Ru, with solid RuO2 favoured", "125 °C": "self-limited growth, with solid RuO2 favoured", "150 to 650 °C": "self-limited growth"}, "°C": [100, 150, 200, 250, 300, 350, 400], "Ru in a cycle": [0, 1.5, 1.6, 1.9, 2.0, 2.0, 2.0], "Ru from the precursor alone, with no sink for its carbon": [0, 0, 0, 0, 0, 0, 0], "Ru from the precursor alone, if its residues can form solids, and its carbon graphite, with no barrier": [0, 0.011, 0.47, 11, 160, 1400, 8300], "C left in broken ligands by its first dose": [13, 12, 16, 16, 12, 12, 12], "at_100_°C_where_the_cycles_give_no_growth": {"left_on_each_nm2": {"O*": 16, "H*": 9.8, "RuO(acac)*": 2.0}}}, "optB88-vdW": {"outcomes": {"50 to 125 °C": "no growth of Ru, with solid RuO2 favoured", "150 to 650 °C": "self-limited growth"}, "°C": [100, 150, 200, 250, 300, 350, 400], "Ru in a cycle": [0, 1.4, 1.8, 1.9, 1.9, 1.9, 2.0], "Ru from the precursor alone, with no sink for its carbon": [0, 0, 0, 0, 0, 0, 0], "Ru from the precursor alone, if its residues can form solids, and its carbon graphite, with no barrier": [0, 0.21, 8.0, 130, 960, 4900, 22000], "earlier_cycles_that_did_grow_where_the_last_doesn't,_if_ten_or_more": {"100 °C": 11, "125 °C": 21}, "C left in broken ligands by its first dose": [12, 15, 17, 12, 12, 11, 11], "at_125_°C_where_the_cycles_give_no_growth": {"left_on_each_nm2": {"O*": 16, "RuO(acac)*": 1.6, "Ru(CH3C(O)CHC(CH2)O)(acac)*": 0.23, "H*": 0.12}, "most_limiting_step": "H* + O* → OH*, in the dose and purge of H2. Its barrier on the bare face is 1.64 eV. Made ten times faster both ways, it raises the growth a few cycles later from 0.031 to 0.93, the most of 30 tried that pile up no residue. Over the last 20 of 200 more cycles the mean growth is 0.65 with that haste, and 0.031 without."}}, "RPBE": {"outcomes": {"50 to 150 °C": "no growth of Ru, with solid RuO2 favoured", "175 to 325 °C": "no growth of Ru", "350 to 650 °C": "etching"}, "°C": [100, 150, 200, 250, 300, 350, 400], "Ru in a cycle": [0, 0, 0, 0, 0, -0.17, -1.1], "Ru from the precursor alone, with no sink for its carbon": [0, 0, 0, 0, 0, 0, 0], "Ru from the precursor alone, if its residues can form solids, and its carbon graphite, with no barrier": [0, 0, 0, 0, 0, 0, 0], "C left in broken ligands by its first dose": [0, 0, 0, 0, 0, 0, 0], "at_325_°C_where_the_cycles_give_no_growth": {"left_on_each_nm2": {"O*": 3.6}}}, "rev-vdW-DF2, if every adsorbate crowds every other": {"50 to 200 °C": "no growth of Ru, with solid RuO2 favoured", "225 to 275 °C": "no growth of Ru, with solid C favoured", "300 to 650 °C": "self-limited growth"}}, "one_simulated_cycle": {"about": "Cycle 3 of rev-vdW-DF2's simulation at 250 °C, on each nm². Only the largest amounts are given.", "doses": [{"dose": "Ru(acac)2(CO)2", "gases_given_off_less_taken_up": {"H2(g)": 11, "CO(g)": 9.0, "Ru(acac)2(CO)2(g)": -1.9}, "left_after_its_purge": {"O*": 3.9, "CCO*": 2.4, "CHC*": 2.4, "CH*": 2.0, "C2*": 1.0, "C*": 0.26}}, {"dose": "O3", "gases_given_off_less_taken_up": {"O2(g)": 25000000, "O3(g)": -17000000, "CO2(g)": 14, "H2(g)": 2.1, "H2O(g)": 0.061}, "left_after_its_purge": {"O*": 16}}, {"dose": "H2", "gases_given_off_less_taken_up": {"H2(g)": -12, "H2O(g)": 12}, "left_after_its_purge": {"O*": 3.9}}]}, "simulated_window_up_to_400_°C": {"rev-vdW-DF2": "100 to 400 °C", "r²SCAN+rVV10": "150 to 400 °C", "optB88-vdW": "150 to 400 °C", "RPBE": "none", "agreement": "The functionals disagree on whether there is one.", "rev-vdW-DF2, if every adsorbate crowds every other": "300 to 400 °C", "what the precursor's own deposition leaves of each window if its carbon can also become graphite with no barrier": {"rev-vdW-DF2": "100 to 150 °C", "r²SCAN+rVV10": "150 to 175 °C", "optB88-vdW": "150 °C"}, "caveat": "Within rev-vdW-DF2's window, a long dose of the precursor by itself favours solid C. It might go on decomposing on that solid, which the model can't show, so a real window may end far lower.", "solids_within_a_cycle": "At 250 °C rev-vdW-DF2 favours solid C after Ru(acac)2(CO)2, by 0.87 eV an atom; and RuO2 after O3, by 0.84 eV an atom. The model keeps such atoms on top, for another dose to remove, so a real film may be less pure, or that solid.", "self-limited growth, without the window's other conditions": {"rev-vdW-DF2": "100 to 400 °C", "r²SCAN+rVV10": "125 to 400 °C", "optB88-vdW": "150 to 400 °C", "RPBE": "none"}}}